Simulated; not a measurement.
{"material": "amorphous Ca₂La₂O₅ on GaN", "family": "amorphous insulators on GaN and silicon carbide", "design": {"channel": "GaN", "host": "La", "guest": "Ca", "share": 0.5, "nitrogen": 0}, "what": "one periodic stack of amorphous Ca₂La₂O₅ and GaN(0001), with two interfaces", "formula": "Ca24Ga120La24H18N120O69", "method": "Quenched from the melt with the learned potential PET-MAD, and partly relaxed in r²SCAN with the channel's inner planes held. The barriers use this stack's line-up, HSE06 edges for the channel, and dielectric-dependent PBE0 edges for the vibrating glass. The channel is two mirrored halves, whose backs are capped with hydrogen and face each other across a gap.", "check_against_measurements": {"summary": "Barriers for holes were compared with 18 photoemission values from three groups, mostly of simple oxides on GaN. A change of insulator within one group's values was 0.63 eV off, against 1.03 eV for predicting no change, but among the metal oxides alone it was hardly better than predicting no change. Barriers for electrons failed the same check (1.6 eV off, no better than no change), and oxynitrides, the interface's own dipole and the other properties are unchecked.", "properties": {"barrier for holes": {"bar": "missed, with an error in a change of 0.63 eV, where 0.5 was allowed and predicting no change gives 1.03", "least_change_taken_as_resolved": "0.65 eV"}}, "failed": {"barrier for electrons": "an error in a change of 1.63 eV, against a bar of 0.50 and 1.60 for predicting no change"}}, "known_limit": "Against 12 measured cases on GaN and SiC, ten of this method's conduction edges were within about 0.8 eV, as often high as low. MgO's was about 3 eV too low, and that of an oxide of Al and Ti 1.5 eV too high. So a change in the barrier for electrons between insulators was no better than predicting none.", "caveats": ["By our own rule, a cell is partly crystallised if its cations' strongest Bragg peak is over half a perfect crystal's. Glassy ones have 0.15 to 0.4 of it, and some lie between.", "The hybrid's gaps of these glasses can miss those of real films by about 2 eV either way. Silica's is 9.9 eV against a measured 8.9 (Afanas'ev and Stesmans, 2000), and MgO's barriers on GaN are 2.3 eV for holes and 0.1 for electrons, against a measured 1.2 and 2.8 (Supardan and colleagues, 2019)."], "against_photoemission": "This very pair wasn't compared. In the check's La₂O₃ on GaN, the barrier for holes is 0.97 eV below one group's measured value. This design may miss by another amount.", "quench_ps": 14.1, "partly_crystallised": false, "strongest_bragg_peak_of_the_cations": 0.286, "barriers_ev": {"electrons": 2.16, "holes": -0.258}, "r2scan_gap_at_one_k_point_ev": 1.352, "largest_force_left_ev_angstrom": 0.475, "structure_from_learned_potential": {"lattice_angstrom": [[9.567, 5.524, 0.0], [-9.567, 5.524, 0.0], [0.0, 0.0, 51.524]], "sites_fractional": [["Ga", 0.9917, 0.4859, 0.5465], ["Ga", 0.1671, 0.8337, 0.5357], ["Ga", 0.9963, 0.0092, 0.547], ["Ga", 0.1806, 0.3366, 0.5463], ["Ga", 0.3306, 0.6749, 0.5466], ["Ga", 0.3254, 0.153, 0.5458], ["Ga", 0.5, 0.4998, 0.5368], ["Ga", 0.6598, 0.8214, 0.5471], ["Ga", 0.513, 0.0037, 0.5466], ["Ga", 0.6629, 0.3416, 0.5461], ["Ga", 0.8466, 0.6717, 0.5467], ["Ga", 0.8332, 0.166, 0.5373], ["N", 0.1568, 0.6585, 0.5323], ["N", 0.3423, 0.9967, 0.5314], ["N", 0.1667, 0.1655, 0.5325], ["N", 0.3364, 0.5104, 0.5318], ["N", 0.5012, 0.8329, 0.5329], ["N", 0.49, 0.3256, 0.5318], ["N", 0.6749, 0.6641, 0.5323], ["N", 0.8234, 0.992, 0.5322], ["N", 0.6698, 0.1771, 0.532], ["N", 0.8346, 0.5009, 0.5329], ["N", 0.0025, 0.8439, 0.5321], ["N", 0.0083, 0.3299, 0.532], ["Ga", 0.1656, 0.663, 0.4936], ["Ga", 0.3372, 0.0022, 0.4933], ["Ga", 0.1665, 0.1664, 0.4948], ["Ga", 0.3316, 0.5013, 0.4935], ["Ga", 0.5004, 0.8333, 0.495], ["Ga", 0.4988, 0.3303, 0.4935], ["Ga", 0.6699, 0.6687, 0.4937], ["Ga", 0.8321, 0.9969, 0.4938], ["Ga", 0.6651, 0.1679, 0.4936], ["Ga", 0.8336, 0.5002, 0.4949], ["Ga", 0.9976, 0.8347, 0.4936], ["Ga", 0.003, 0.3348, 0.4937], ["N", 0.0, 0.5, 0.4817], ["N", 0.1667, 0.8333, 0.4817], ["N", 0.0, 0.0, 0.4817], ["N", 0.1667, 0.3333, 0.4817], ["N", 0.3333, 0.6667, 0.4817], ["N", 0.3333, 0.1667, 0.4817], ["N", 0.5, 0.5, 0.4817], ["N", 0.6667, 0.8333, 0.4817], ["N", 0.5, 0.0, 0.4817], ["N", 0.6667, 0.3333, 0.4817], ["N", 0.8333, 0.6667, 0.4817], ["N", 0.8333, 0.1667, 0.4817], ["Ga", 0.0, 0.5, 0.4437], ["Ga", 0.1667, 0.8333, 0.4437], ["Ga", 0.0, 0.0, 0.4437], ["Ga", 0.1667, 0.3333, 0.4437], ["Ga", 0.3333, 0.6667, 0.4437], ["Ga", 0.3333, 0.1667, 0.4437], ["Ga", 0.5, 0.5, 0.4437], ["Ga", 0.6667, 0.8333, 0.4437], ["Ga", 0.5, 0.0, 0.4437], ["Ga", 0.6667, 0.3333, 0.4437], ["Ga", 0.8333, 0.6667, 0.4437], ["Ga", 0.8333, 0.1667, 0.4437], ["N", 0.1667, 0.6667, 0.4313], ["N", 0.3333, 1.0, 0.4313], ["N", 0.1667, 0.1667, 0.4313], ["N", 0.3333, 0.5, 0.4313], ["N", 0.5, 0.8333, 0.4313], ["N", 0.5, 0.3333, 0.4313], ["N", 0.6667, 0.6667, 0.4313], ["N", 0.8333, 1.0, 0.4313], ["N", 0.6667, 0.1667, 0.4313], ["N", 0.8333, 0.5, 0.4313], ["N", 0.0, 0.8333, 0.4313], ["N", 1.0, 0.3333, 0.4313], ["Ga", 0.1667, 0.6667, 0.3933], ["Ga", 0.3333, 1.0, 0.3933], ["Ga", 0.1667, 0.1667, 0.3933], ["Ga", 0.3333, 0.5, 0.3933], ["Ga", 0.5, 0.8333, 0.3933], ["Ga", 0.5, 0.3333, 0.3933], ["Ga", 0.6667, 0.6667, 0.3933], ["Ga", 0.8333, 1.0, 0.3933], ["Ga", 0.6667, 0.1667, 0.3933], ["Ga", 0.8333, 0.5, 0.3933], ["Ga", 0.0, 0.8333, 0.3933], ["Ga", 1.0, 0.3333, 0.3933], ["N", 0.0, 0.5, 0.3809], ["N", 0.1667, 0.8333, 0.3809], ["N", 0.0, 0.0, 0.3809], ["N", 0.1667, 0.3333, 0.3809], ["N", 0.3333, 0.6667, 0.3809], ["N", 0.3333, 0.1667, 0.3809], ["N", 0.5, 0.5, 0.3809], ["N", 0.6667, 0.8333, 0.3809], ["N", 0.5, 0.0, 0.3809], ["N", 0.6667, 0.3333, 0.3809], ["N", 0.8333, 0.6667, 0.3809], ["N", 0.8333, 0.1667, 0.3809], ["Ga", 0.0, 0.5, 0.3429], ["Ga", 0.1667, 0.8333, 0.3429], ["Ga", 0.0, 0.0, 0.3429], ["Ga", 0.1667, 0.3333, 0.3429], ["Ga", 0.3333, 0.6667, 0.3429], ["Ga", 0.3333, 0.1667, 0.3429], ["Ga", 0.5, 0.5, 0.3429], ["Ga", 0.6667, 0.8333, 0.3429], ["Ga", 0.5, 0.0, 0.3429], ["Ga", 0.6667, 0.3333, 0.3429], ["Ga", 0.8333, 0.6667, 0.3429], ["Ga", 0.8333, 0.1667, 0.3429], ["N", 0.1667, 0.6667, 0.3305], ["N", 0.3333, 1.0, 0.3305], ["N", 0.1667, 0.1667, 0.3305], ["N", 0.3333, 0.5, 0.3305], ["N", 0.5, 0.8333, 0.3305], ["N", 0.5, 0.3333, 0.3305], ["N", 0.6667, 0.6667, 0.3305], ["N", 0.8333, 1.0, 0.3305], ["N", 0.6667, 0.1667, 0.3305], ["N", 0.8333, 0.5, 0.3305], ["N", 0.0, 0.8333, 0.3305], ["N", 1.0, 0.3333, 0.3305], ["H", 0.3333, 1.0, 0.3107], ["H", 0.1667, 0.1667, 0.3107], ["H", 0.3333, 0.5, 0.3107], ["H", 0.5, 0.8333, 0.3107], ["H", 0.6667, 0.6667, 0.3107], ["H", 0.6667, 0.1667, 0.3107], ["H", 0.8333, 0.5, 0.3107], ["H", 0.0, 0.8333, 0.3107], ["H", 1.0, 0.3333, 0.3107], ["Ga", 0.9957, 0.5004, 0.9947], ["Ga", 0.1755, 0.8387, 0.9968], ["Ga", 0.006, 0.012, 0.9983], ["Ga", 0.1726, 0.337, 0.0082], ["Ga", 0.334, 0.6645, 0.9985], ["Ga", 0.3409, 0.1656, 0.0001], ["Ga", 0.5084, 0.5016, 0.9983], ["Ga", 0.6662, 0.8333, 0.0006], ["Ga", 0.5088, 0.0029, 0.9976], ["Ga", 0.6688, 0.3353, 0.0089], ["Ga", 0.838, 0.6782, 0.9986], ["Ga", 0.8364, 0.1685, 0.0087], ["N", 0.1628, 0.6638, 0.01], ["N", 0.3406, 0.9995, 0.012], ["N", 0.174, 0.1702, 0.0131], ["N", 0.3412, 0.5022, 0.0129], ["N", 0.4982, 0.8332, 0.012], ["N", 0.5018, 0.3344, 0.0137], ["N", 0.6693, 0.6684, 0.0127], ["N", 0.8367, 0.002, 0.0134], ["N", 0.6706, 0.1693, 0.0146], ["N", 0.8365, 0.5052, 0.0116], ["N", 0.0087, 0.8438, 0.0107], ["N", 0.0038, 0.3391, 0.0118], ["Ga", 0.1666, 0.6673, 0.0488], ["Ga", 0.3338, 0.9985, 0.0497], ["Ga", 0.1672, 0.1641, 0.0513], ["Ga", 0.3377, 0.5039, 0.0512], ["Ga", 0.4994, 0.8334, 0.0499], ["Ga", 0.4974, 0.3337, 0.0516], ["Ga", 0.6672, 0.6665, 0.0502], ["Ga", 0.8337, 0.9968, 0.0515], ["Ga", 0.6641, 0.1643, 0.0528], ["Ga", 0.8371, 0.5042, 0.0507], ["Ga", 0.0023, 0.8349, 0.0492], ["Ga", 0.001, 0.3369, 0.0519], ["N", 0.0, 0.5, 0.0628], ["N", 0.1667, 0.8333, 0.0628], ["N", 0.0, 0.0, 0.0628], ["N", 0.1667, 0.3333, 0.0628], ["N", 0.3333, 0.6667, 0.0628], ["N", 0.3333, 0.1667, 0.0628], ["N", 0.5, 0.5, 0.0628], ["N", 0.6667, 0.8333, 0.0628], ["N", 0.5, 0.0, 0.0628], ["N", 0.6667, 0.3333, 0.0628], ["N", 0.8333, 0.6667, 0.0628], ["N", 0.8333, 0.1667, 0.0628], ["Ga", 0.0, 0.5, 0.1008], ["Ga", 0.1667, 0.8333, 0.1008], ["Ga", 0.0, 0.0, 0.1008], ["Ga", 0.1667, 0.3333, 0.1008], ["Ga", 0.3333, 0.6667, 0.1008], ["Ga", 0.3333, 0.1667, 0.1008], ["Ga", 0.5, 0.5, 0.1008], ["Ga", 0.6667, 0.8333, 0.1008], ["Ga", 0.5, 0.0, 0.1008], ["Ga", 0.6667, 0.3333, 0.1008], ["Ga", 0.8333, 0.6667, 0.1008], ["Ga", 0.8333, 0.1667, 0.1008], ["N", 0.1667, 0.6667, 0.1132], ["N", 0.3333, 1.0, 0.1132], ["N", 0.1667, 0.1667, 0.1132], ["N", 0.3333, 0.5, 0.1132], ["N", 0.5, 0.8333, 0.1132], ["N", 0.5, 0.3333, 0.1132], ["N", 0.6667, 0.6667, 0.1132], ["N", 0.8333, 1.0, 0.1132], ["N", 0.6667, 0.1667, 0.1132], ["N", 0.8333, 0.5, 0.1132], ["N", 0.0, 0.8333, 0.1132], ["N", 1.0, 0.3333, 0.1132], ["Ga", 0.1667, 0.6667, 0.1512], ["Ga", 0.3333, 1.0, 0.1512], ["Ga", 0.1667, 0.1667, 0.1512], ["Ga", 0.3333, 0.5, 0.1512], ["Ga", 0.5, 0.8333, 0.1512], ["Ga", 0.5, 0.3333, 0.1512], ["Ga", 0.6667, 0.6667, 0.1512], ["Ga", 0.8333, 1.0, 0.1512], ["Ga", 0.6667, 0.1667, 0.1512], ["Ga", 0.8333, 0.5, 0.1512], ["Ga", 0.0, 0.8333, 0.1512], ["Ga", 1.0, 0.3333, 0.1512], ["N", 0.0, 0.5, 0.1636], ["N", 0.1667, 0.8333, 0.1636], ["N", 0.0, 0.0, 0.1636], ["N", 0.1667, 0.3333, 0.1636], ["N", 0.3333, 0.6667, 0.1636], ["N", 0.3333, 0.1667, 0.1636], ["N", 0.5, 0.5, 0.1636], ["N", 0.6667, 0.8333, 0.1636], ["N", 0.5, 0.0, 0.1636], ["N", 0.6667, 0.3333, 0.1636], ["N", 0.8333, 0.6667, 0.1636], ["N", 0.8333, 0.1667, 0.1636], ["Ga", 0.0, 0.5, 0.2016], ["Ga", 0.1667, 0.8333, 0.2016], ["Ga", 0.0, 0.0, 0.2016], ["Ga", 0.1667, 0.3333, 0.2016], ["Ga", 0.3333, 0.6667, 0.2016], ["Ga", 0.3333, 0.1667, 0.2016], ["Ga", 0.5, 0.5, 0.2016], ["Ga", 0.6667, 0.8333, 0.2016], ["Ga", 0.5, 0.0, 0.2016], ["Ga", 0.6667, 0.3333, 0.2016], ["Ga", 0.8333, 0.6667, 0.2016], ["Ga", 0.8333, 0.1667, 0.2016], ["N", 0.1667, 0.6667, 0.2141], ["N", 0.3333, 1.0, 0.2141], ["N", 0.1667, 0.1667, 0.2141], ["N", 0.3333, 0.5, 0.2141], ["N", 0.5, 0.8333, 0.2141], ["N", 0.5, 0.3333, 0.2141], ["N", 0.6667, 0.6667, 0.2141], ["N", 0.8333, 1.0, 0.2141], ["N", 0.6667, 0.1667, 0.2141], ["N", 0.8333, 0.5, 0.2141], ["N", 0.0, 0.8333, 0.2141], ["N", 1.0, 0.3333, 0.2141], ["H", 0.3333, 1.0, 0.2338], ["H", 0.1667, 0.1667, 0.2338], ["H", 0.3333, 0.5, 0.2338], ["H", 0.5, 0.8333, 0.2338], ["H", 0.6667, 0.6667, 0.2338], ["H", 0.6667, 0.1667, 0.2338], ["H", 0.8333, 0.5, 0.2338], ["H", 0.0, 0.8333, 0.2338], ["H", 1.0, 0.3333, 0.2338], ["La", 0.8968, 0.3592, 0.8995], ["Ca", 0.4061, 0.0488, 0.9387], ["La", 0.5372, 0.6896, 0.9356], ["O", 0.8193, 0.5117, 0.6757], ["La", 0.1832, 0.6594, 0.9349], ["O", 0.0171, 0.0623, 0.9642], ["La", 0.9405, 0.3973, 0.6666], ["Ca", 0.2736, 0.0318, 0.656], ["O", 0.5726, 0.0334, 0.5802], ["O", 0.6332, 0.7595, 0.5809], ["O", 0.1321, 0.2216, 0.7345], ["O", 0.084, 0.9404, 0.6248], ["Ca", 0.7368, 0.1891, 0.7175], ["O", 0.248, 0.8346, 0.8137], ["La", 0.1254, 0.6982, 0.85], ["O", 0.3942, 0.2843, 0.6274], ["O", 0.5527, 0.2716, 0.8475], ["Ca", 0.73, 0.0063, 0.7847], ["La", 0.7837, 0.3824, 0.8291], ["O", 0.246, 0.366, 0.5796], ["O", 0.7317, 0.4813, 0.9067], ["O", 0.9402, 0.764, 0.72], ["Ca", 0.6097, 0.0601, 0.657], ["La", 0.1249, 0.0762, 0.8817], ["O", 0.4778, 0.4526, 0.683], ["O", 0.5143, 0.8372, 0.7995], ["La", 0.2695, 0.2913, 0.942], ["Ca", 0.8507, 0.1859, 0.6036], ["O", 0.2947, 0.0856, 0.5791], ["O", 0.748, 0.8829, 0.9126], ["O", 0.3881, 0.2307, 0.7882], ["Ca", 0.3383, 0.2277, 0.8302], ["La", 0.8372, 0.8392, 0.6121], ["O", 0.0366, 0.8575, 0.9027], ["O", 0.9259, 0.4025, 0.7163], ["O", 0.311, 0.0428, 0.7377], ["La", 0.4647, 0.0097, 0.8295], ["O", 0.0239, 0.515, 0.819], ["O", 0.2169, 0.0103, 0.849], ["O", 0.3735, 0.9454, 0.6255], ["O", 0.6337, 0.3748, 0.5798], ["Ca", 0.5232, 0.7217, 0.8359], ["O", 0.3281, 0.1774, 0.9118], ["O", 0.488, 0.1644, 0.6776], ["O", 0.9368, 0.9819, 0.7785], ["O", 0.208, 0.4348, 0.7879], ["O", 0.9128, 0.7039, 0.5806], ["Ca", 0.7261, 0.4727, 0.949], ["Ca", 0.4888, 0.483, 0.6018], ["O", 0.1186, 0.1762, 0.8184], ["Ca", 0.1746, 0.1642, 0.6035], ["O", 0.1107, 0.5596, 0.8913], ["O", 0.3827, 0.5736, 0.6274], ["Ca", 0.9374, 0.074, 0.6599], ["Ca", 0.5993, 0.3786, 0.657], ["La", 0.4957, 0.149, 0.7662], ["O", 0.2919, 0.6095, 0.8414], ["O", 0.3236, 0.6238, 0.9642], ["La", 0.5081, 0.8308, 0.6104], ["La", 0.7562, 0.024, 0.8769], ["O", 0.5056, 0.8235, 0.6585], ["Ca", 0.4996, 0.1678, 0.6034], ["Ca", 0.2728, 0.7151, 0.6613], ["O", 0.9674, 0.0418, 0.5807], ["Ca", 0.1709, 0.4943, 0.604], ["O", 0.7481, 0.9891, 0.6243], ["Ca", 0.1715, 0.8222, 0.7239], ["Ca", 0.5994, 0.6855, 0.663], ["O", 0.9565, 0.4679, 0.9599], ["Ca", 0.0078, 0.8715, 0.9446], ["La", 0.8313, 0.5006, 0.6084], ["O", 0.8445, 0.6815, 0.9636], ["O", 0.829, 0.842, 0.6605], ["La", 0.2754, 0.3775, 0.6576], ["O", 0.9587, 0.4212, 0.5803], ["O", 0.3945, 0.4667, 0.9154], ["O", 0.3542, 0.1736, 0.9654], ["O", 0.0483, 0.2796, 0.6318], ["O", 0.1824, 0.1557, 0.6767], ["O", 0.8861, 0.6138, 0.851], ["Ca", 0.0182, 0.952, 0.8193], ["O", 0.3013, 0.7042, 0.5806], ["O", 0.2088, 0.6613, 0.7454], ["La", 0.3734, 0.2244, 0.7087], ["O", 0.1749, 0.4934, 0.6825], ["O", 0.5689, 0.0527, 0.9647], ["O", 0.5737, 0.6155, 0.8702], ["O", 0.5175, 0.4839, 0.9636], ["O", 0.7254, 0.2777, 0.6296], ["O", 0.0785, 0.6207, 0.6279], ["La", 0.1395, 0.4459, 0.7281], ["La", 0.5015, 0.3786, 0.8845], ["O", 0.1875, 0.8339, 0.6807], ["O", 0.8953, 0.9338, 0.8573], ["La", 0.9378, 0.9889, 0.7356], ["O", 0.8157, 0.1656, 0.679], ["O", 0.6812, 0.8532, 0.9662], ["O", 0.1959, 0.8516, 0.9607], ["O", 0.8692, 0.2764, 0.8573], ["O", 0.7612, 0.0409, 0.7426], ["O", 0.7091, 0.1433, 0.911], ["La", 0.8155, 0.7153, 0.8824], ["Ca", 0.8036, 0.5179, 0.7194], ["O", 0.6866, 0.5869, 0.6265], ["La", 0.2696, 0.6702, 0.7891], ["La", 0.1195, 0.3707, 0.8318], ["Ca", 0.187, 0.2285, 0.7769], ["O", 0.3841, 0.7393, 0.9145], ["O", 0.5544, 0.9171, 0.855], ["La", 0.1739, 0.8306, 0.601], ["La", 0.8034, 0.0634, 0.9425], ["Ca", 0.325, 0.5584, 0.883], ["O", 0.6582, 0.1627, 0.8013], ["Ca", 0.9572, 0.7532, 0.6745], ["O", 0.9966, 0.2087, 0.9107], ["O", 0.2826, 0.3323, 0.8631], ["O", 0.6099, 0.3006, 0.7335]]}, "structure_after_r2scan": {"lattice_angstrom": [[9.567, 5.524, 0.0], [-9.567, 5.524, 0.0], [0.0, 0.0, 51.524]], "sites_fractional": [["Ga", 0.9866, 0.4838, 0.5467], ["Ga", 0.1661, 0.8336, 0.5369], ["Ga", 0.9921, 0.0061, 0.5469], ["Ga", 0.1763, 0.335, 0.5463], ["Ga", 0.3266, 0.6726, 0.547], ["Ga", 0.3209, 0.1516, 0.5459], ["Ga", 0.4988, 0.4991, 0.5382], ["Ga", 0.6553, 0.8197, 0.5474], ["Ga", 0.5097, 0.0025, 0.5469], ["Ga", 0.659, 0.3384, 0.5464], ["Ga", 0.8423, 0.6693, 0.5467], ["Ga", 0.8322, 0.1651, 0.5388], ["N", 0.1535, 0.6574, 0.5322], ["N", 0.3401, 0.9965, 0.5313], ["N", 0.1627, 0.1641, 0.5323], ["N", 0.3348, 0.5091, 0.5321], ["N", 0.497, 0.8314, 0.5329], ["N", 0.4868, 0.3245, 0.5317], ["N", 0.6724, 0.6637, 0.5322], ["N", 0.8197, 0.9906, 0.532], ["N", 0.6684, 0.1752, 0.5322], ["N", 0.8301, 0.4987, 0.5327], ["N", 0.0005, 0.8415, 0.5322], ["N", 0.0054, 0.3295, 0.5319], ["Ga", 0.165, 0.6631, 0.4941], ["Ga", 0.3368, 0.0018, 0.4937], ["Ga", 0.166, 0.1664, 0.495], ["Ga", 0.3318, 0.5014, 0.4941], ["Ga", 0.4998, 0.8332, 0.4953], ["Ga", 0.4983, 0.3305, 0.4939], ["Ga", 0.6694, 0.6684, 0.4942], ["Ga", 0.8314, 0.9971, 0.4942], ["Ga", 0.6654, 0.1679, 0.4942], ["Ga", 0.833, 0.5, 0.4951], ["Ga", 0.9978, 0.8347, 0.4941], ["Ga", 0.0024, 0.3343, 0.4941], ["N", 0.0, 0.5, 0.4817], ["N", 0.1667, 0.8333, 0.4817], ["N", 0.0, 0.0, 0.4817], ["N", 0.1667, 0.3333, 0.4817], ["N", 0.3333, 0.6667, 0.4817], ["N", 0.3333, 0.1667, 0.4817], ["N", 0.5, 0.5, 0.4817], ["N", 0.6667, 0.8333, 0.4817], ["N", 0.5, 0.0, 0.4817], ["N", 0.6667, 0.3333, 0.4817], ["N", 0.8333, 0.6667, 0.4817], ["N", 0.8333, 0.1667, 0.4817], ["Ga", 0.0, 0.5, 0.4437], ["Ga", 0.1667, 0.8333, 0.4437], ["Ga", 0.0, 0.0, 0.4437], ["Ga", 0.1667, 0.3333, 0.4437], ["Ga", 0.3333, 0.6667, 0.4437], ["Ga", 0.3333, 0.1667, 0.4437], ["Ga", 0.5, 0.5, 0.4437], ["Ga", 0.6667, 0.8333, 0.4437], ["Ga", 0.5, 0.0, 0.4437], ["Ga", 0.6667, 0.3333, 0.4437], ["Ga", 0.8333, 0.6667, 0.4437], ["Ga", 0.8333, 0.1667, 0.4437], ["N", 0.1667, 0.6667, 0.4313], ["N", 0.3333, 1.0, 0.4313], ["N", 0.1667, 0.1667, 0.4313], ["N", 0.3333, 0.5, 0.4313], ["N", 0.5, 0.8333, 0.4313], ["N", 0.5, 0.3333, 0.4313], ["N", 0.6667, 0.6667, 0.4313], ["N", 0.8333, 1.0, 0.4313], ["N", 0.6667, 0.1667, 0.4313], ["N", 0.8333, 0.5, 0.4313], ["N", 0.0, 0.8333, 0.4313], ["N", 1.0, 0.3333, 0.4313], ["Ga", 0.1667, 0.6667, 0.3933], ["Ga", 0.3333, 1.0, 0.3933], ["Ga", 0.1667, 0.1667, 0.3933], ["Ga", 0.3333, 0.5, 0.3933], ["Ga", 0.5, 0.8333, 0.3933], ["Ga", 0.5, 0.3333, 0.3933], ["Ga", 0.6667, 0.6667, 0.3933], ["Ga", 0.8333, 1.0, 0.3933], ["Ga", 0.6667, 0.1667, 0.3933], ["Ga", 0.8333, 0.5, 0.3933], ["Ga", 0.0, 0.8333, 0.3933], ["Ga", 1.0, 0.3333, 0.3933], ["N", 0.0, 0.5, 0.3809], ["N", 0.1667, 0.8333, 0.3809], ["N", 0.0, 0.0, 0.3809], ["N", 0.1667, 0.3333, 0.3809], ["N", 0.3333, 0.6667, 0.3809], ["N", 0.3333, 0.1667, 0.3809], ["N", 0.5, 0.5, 0.3809], ["N", 0.6667, 0.8333, 0.3809], ["N", 0.5, 0.0, 0.3809], ["N", 0.6667, 0.3333, 0.3809], ["N", 0.8333, 0.6667, 0.3809], ["N", 0.8333, 0.1667, 0.3809], ["Ga", 0.0, 0.5, 0.3429], ["Ga", 0.1667, 0.8333, 0.3429], ["Ga", 0.0, 0.0, 0.3429], ["Ga", 0.1667, 0.3333, 0.3429], ["Ga", 0.3333, 0.6667, 0.3429], ["Ga", 0.3333, 0.1667, 0.3429], ["Ga", 0.5, 0.5, 0.3429], ["Ga", 0.6667, 0.8333, 0.3429], ["Ga", 0.5, 0.0, 0.3429], ["Ga", 0.6667, 0.3333, 0.3429], ["Ga", 0.8333, 0.6667, 0.3429], ["Ga", 0.8333, 0.1667, 0.3429], ["N", 0.1667, 0.6667, 0.3305], ["N", 0.3333, 1.0, 0.3305], ["N", 0.1667, 0.1667, 0.3305], ["N", 0.3333, 0.5, 0.3305], ["N", 0.5, 0.8333, 0.3305], ["N", 0.5, 0.3333, 0.3305], ["N", 0.6667, 0.6667, 0.3305], ["N", 0.8333, 1.0, 0.3305], ["N", 0.6667, 0.1667, 0.3305], ["N", 0.8333, 0.5, 0.3305], ["N", 0.0, 0.8333, 0.3305], ["N", 1.0, 0.3333, 0.3305], ["H", 0.3333, 1.0, 0.3107], ["H", 0.1667, 0.1667, 0.3107], ["H", 0.3333, 0.5, 0.3107], ["H", 0.5, 0.8333, 0.3107], ["H", 0.6667, 0.6667, 0.3107], ["H", 0.6667, 0.1667, 0.3107], ["H", 0.8333, 0.5, 0.3107], ["H", 0.0, 0.8333, 0.3107], ["H", 1.0, 0.3333, 0.3107], ["Ga", 0.9957, 0.5028, 0.9952], ["Ga", 0.1733, 0.8392, 0.9967], ["Ga", 0.0035, 0.0105, 0.9992], ["Ga", 0.1722, 0.3376, 0.0072], ["Ga", 0.3316, 0.665, 0.9977], ["Ga", 0.3365, 0.1664, 0.9997], ["Ga", 0.5088, 0.5038, 0.9978], ["Ga", 0.6647, 0.8346, 0.9991], ["Ga", 0.507, 0.0051, 0.9969], ["Ga", 0.6669, 0.3333, 0.0076], ["Ga", 0.8377, 0.6797, 0.9986], ["Ga", 0.8356, 0.1679, 0.0071], ["N", 0.1626, 0.6656, 0.0104], ["N", 0.3388, 0.0011, 0.0119], ["N", 0.1711, 0.1706, 0.0137], ["N", 0.3407, 0.5034, 0.0126], ["N", 0.4968, 0.8344, 0.0115], ["N", 0.5007, 0.3345, 0.0133], ["N", 0.6695, 0.6717, 0.0126], ["N", 0.8336, 0.0011, 0.0134], ["N", 0.6706, 0.1689, 0.0144], ["N", 0.834, 0.505, 0.0118], ["N", 0.008, 0.8438, 0.0113], ["N", 0.0029, 0.3391, 0.0118], ["Ga", 0.1666, 0.6677, 0.0486], ["Ga", 0.3336, 0.9988, 0.0493], ["Ga", 0.167, 0.1648, 0.0511], ["Ga", 0.3376, 0.5038, 0.0506], ["Ga", 0.4991, 0.8336, 0.0491], ["Ga", 0.4976, 0.3337, 0.0509], ["Ga", 0.6674, 0.6674, 0.0497], ["Ga", 0.833, 0.997, 0.051], ["Ga", 0.6644, 0.1645, 0.0522], ["Ga", 0.836, 0.5037, 0.0502], ["Ga", 0.0022, 0.8348, 0.0492], ["Ga", 0.0007, 0.3364, 0.0513], ["N", 0.0, 0.5, 0.0628], ["N", 0.1667, 0.8333, 0.0628], ["N", 0.0, 0.0, 0.0628], ["N", 0.1667, 0.3333, 0.0628], ["N", 0.3333, 0.6667, 0.0628], ["N", 0.3333, 0.1667, 0.0628], ["N", 0.5, 0.5, 0.0628], ["N", 0.6667, 0.8333, 0.0628], ["N", 0.5, 0.0, 0.0628], ["N", 0.6667, 0.3333, 0.0628], ["N", 0.8333, 0.6667, 0.0628], ["N", 0.8333, 0.1667, 0.0628], ["Ga", 0.0, 0.5, 0.1008], ["Ga", 0.1667, 0.8333, 0.1008], ["Ga", 0.0, 0.0, 0.1008], ["Ga", 0.1667, 0.3333, 0.1008], ["Ga", 0.3333, 0.6667, 0.1008], ["Ga", 0.3333, 0.1667, 0.1008], ["Ga", 0.5, 0.5, 0.1008], ["Ga", 0.6667, 0.8333, 0.1008], ["Ga", 0.5, 0.0, 0.1008], ["Ga", 0.6667, 0.3333, 0.1008], ["Ga", 0.8333, 0.6667, 0.1008], ["Ga", 0.8333, 0.1667, 0.1008], ["N", 0.1667, 0.6667, 0.1132], ["N", 0.3333, 1.0, 0.1132], ["N", 0.1667, 0.1667, 0.1132], ["N", 0.3333, 0.5, 0.1132], ["N", 0.5, 0.8333, 0.1132], ["N", 0.5, 0.3333, 0.1132], ["N", 0.6667, 0.6667, 0.1132], ["N", 0.8333, 1.0, 0.1132], ["N", 0.6667, 0.1667, 0.1132], ["N", 0.8333, 0.5, 0.1132], ["N", 0.0, 0.8333, 0.1132], ["N", 1.0, 0.3333, 0.1132], ["Ga", 0.1667, 0.6667, 0.1512], ["Ga", 0.3333, 1.0, 0.1512], ["Ga", 0.1667, 0.1667, 0.1512], ["Ga", 0.3333, 0.5, 0.1512], ["Ga", 0.5, 0.8333, 0.1512], ["Ga", 0.5, 0.3333, 0.1512], ["Ga", 0.6667, 0.6667, 0.1512], ["Ga", 0.8333, 1.0, 0.1512], ["Ga", 0.6667, 0.1667, 0.1512], ["Ga", 0.8333, 0.5, 0.1512], ["Ga", 0.0, 0.8333, 0.1512], ["Ga", 1.0, 0.3333, 0.1512], ["N", 0.0, 0.5, 0.1636], ["N", 0.1667, 0.8333, 0.1636], ["N", 0.0, 0.0, 0.1636], ["N", 0.1667, 0.3333, 0.1636], ["N", 0.3333, 0.6667, 0.1636], ["N", 0.3333, 0.1667, 0.1636], ["N", 0.5, 0.5, 0.1636], ["N", 0.6667, 0.8333, 0.1636], ["N", 0.5, 0.0, 0.1636], ["N", 0.6667, 0.3333, 0.1636], ["N", 0.8333, 0.6667, 0.1636], ["N", 0.8333, 0.1667, 0.1636], ["Ga", 0.0, 0.5, 0.2016], ["Ga", 0.1667, 0.8333, 0.2016], ["Ga", 0.0, 0.0, 0.2016], ["Ga", 0.1667, 0.3333, 0.2016], ["Ga", 0.3333, 0.6667, 0.2016], ["Ga", 0.3333, 0.1667, 0.2016], ["Ga", 0.5, 0.5, 0.2016], ["Ga", 0.6667, 0.8333, 0.2016], ["Ga", 0.5, 0.0, 0.2016], ["Ga", 0.6667, 0.3333, 0.2016], ["Ga", 0.8333, 0.6667, 0.2016], ["Ga", 0.8333, 0.1667, 0.2016], ["N", 0.1667, 0.6667, 0.2141], ["N", 0.3333, 1.0, 0.2141], ["N", 0.1667, 0.1667, 0.2141], ["N", 0.3333, 0.5, 0.2141], ["N", 0.5, 0.8333, 0.2141], ["N", 0.5, 0.3333, 0.2141], ["N", 0.6667, 0.6667, 0.2141], ["N", 0.8333, 1.0, 0.2141], ["N", 0.6667, 0.1667, 0.2141], ["N", 0.8333, 0.5, 0.2141], ["N", 0.0, 0.8333, 0.2141], ["N", 1.0, 0.3333, 0.2141], ["H", 0.3333, 1.0, 0.2338], ["H", 0.1667, 0.1667, 0.2338], ["H", 0.3333, 0.5, 0.2338], ["H", 0.5, 0.8333, 0.2338], ["H", 0.6667, 0.6667, 0.2338], ["H", 0.6667, 0.1667, 0.2338], ["H", 0.8333, 0.5, 0.2338], ["H", 0.0, 0.8333, 0.2338], ["H", 1.0, 0.3333, 0.2338], ["La", 0.8557, 0.3856, 0.8905], ["Ca", 0.3853, 0.0466, 0.9398], ["La", 0.524, 0.6862, 0.9341], ["O", 0.7964, 0.5024, 0.6761], ["La", 0.1666, 0.6539, 0.9334], ["O", 0.0076, 0.0601, 0.9656], ["La", 0.9194, 0.3883, 0.6688], ["Ca", 0.2486, 0.0231, 0.6568], ["O", 0.5635, 0.0319, 0.5806], ["O", 0.616, 0.7507, 0.5805], ["O", 0.1362, 0.2288, 0.7327], ["O", 0.0659, 0.934, 0.6245], ["Ca", 0.724, 0.1754, 0.7197], ["O", 0.2468, 0.8325, 0.8123], ["La", 0.1109, 0.6818, 0.8474], ["O", 0.3741, 0.2768, 0.6272], ["O", 0.5516, 0.2688, 0.8474], ["Ca", 0.713, 0.9807, 0.7838], ["La", 0.767, 0.3648, 0.824], ["O", 0.2347, 0.3623, 0.5798], ["O", 0.715, 0.4834, 0.9078], ["O", 0.9174, 0.7527, 0.7205], ["Ca", 0.5806, 0.0534, 0.659], ["La", 0.1262, 0.064, 0.8808], ["O", 0.4568, 0.4461, 0.683], ["O", 0.5126, 0.7935, 0.7966], ["La", 0.2365, 0.2759, 0.9392], ["Ca", 0.826, 0.1791, 0.6052], ["O", 0.2794, 0.0787, 0.5786], ["O", 0.7489, 0.876, 0.9102], ["O", 0.3878, 0.2385, 0.7876], ["Ca", 0.3415, 0.2418, 0.8292], ["La", 0.8203, 0.8305, 0.6127], ["O", 0.0338, 0.8386, 0.9021], ["O", 0.9044, 0.394, 0.7175], ["O", 0.2697, 0.033, 0.7387], ["La", 0.4483, 0.0125, 0.8324], ["O", 0.0104, 0.5153, 0.8159], ["O", 0.235, 0.0205, 0.8469], ["O", 0.3582, 0.9405, 0.626], ["O", 0.6209, 0.3673, 0.5795], ["Ca", 0.5111, 0.7135, 0.8365], ["O", 0.3208, 0.1682, 0.911], ["O", 0.4588, 0.1552, 0.6775], ["O", 0.9346, 0.975, 0.7783], ["O", 0.1837, 0.4249, 0.7839], ["O", 0.9009, 0.6971, 0.5807], ["Ca", 0.7235, 0.4797, 0.9497], ["Ca", 0.4684, 0.477, 0.603], ["O", 0.1206, 0.177, 0.8169], ["Ca", 0.1576, 0.1571, 0.6038], ["O", 0.0895, 0.5389, 0.8916], ["O", 0.3633, 0.5684, 0.6278], ["Ca", 0.9117, 0.0638, 0.6605], ["Ca", 0.5752, 0.369, 0.6578], ["La", 0.4666, 0.1282, 0.7659], ["O", 0.2749, 0.6013, 0.8409], ["O", 0.3125, 0.6206, 0.9637], ["La", 0.4911, 0.8244, 0.6116], ["La", 0.7689, 0.0284, 0.8719], ["O", 0.4864, 0.8183, 0.6591], ["Ca", 0.4819, 0.1614, 0.604], ["Ca", 0.2529, 0.7063, 0.6623], ["O", 0.9546, 0.0348, 0.58], ["Ca", 0.1521, 0.4853, 0.6047], ["O", 0.7305, 0.9786, 0.6242], ["Ca", 0.1507, 0.811, 0.7242], ["Ca", 0.5785, 0.6792, 0.6644], ["O", 0.9549, 0.471, 0.9609], ["Ca", 0.0062, 0.8769, 0.9432], ["La", 0.8133, 0.4925, 0.6096], ["O", 0.8534, 0.6897, 0.9639], ["O", 0.808, 0.8321, 0.6605], ["La", 0.252, 0.368, 0.6585], ["O", 0.9427, 0.4124, 0.5798], ["O", 0.3811, 0.4635, 0.9151], ["O", 0.3308, 0.1706, 0.9654], ["O", 0.0282, 0.2722, 0.6315], ["O", 0.1545, 0.1437, 0.6764], ["O", 0.8644, 0.5561, 0.857], ["Ca", 0.0271, 0.9547, 0.8168], ["O", 0.2876, 0.6979, 0.5805], ["O", 0.2082, 0.6634, 0.7442], ["La", 0.3478, 0.219, 0.71], ["O", 0.155, 0.487, 0.683], ["O", 0.5608, 0.0692, 0.9645], ["O", 0.5689, 0.6096, 0.8696], ["O", 0.532, 0.4977, 0.9636], ["O", 0.7014, 0.2686, 0.6299], ["O", 0.0601, 0.6121, 0.6277], ["La", 0.1221, 0.4398, 0.7296], ["La", 0.488, 0.3765, 0.8846], ["O", 0.1635, 0.8234, 0.6808], ["O", 0.9004, 0.9181, 0.8549], ["La", 0.9373, 0.98, 0.7356], ["O", 0.79, 0.1556, 0.6797], ["O", 0.6716, 0.8574, 0.9648], ["O", 0.1894, 0.8508, 0.9609], ["O", 0.8634, 0.2653, 0.8513], ["O", 0.7588, 0.0262, 0.7421], ["O", 0.7495, 0.1592, 0.9058], ["La", 0.8073, 0.711, 0.8818], ["Ca", 0.7765, 0.5025, 0.72], ["O", 0.6699, 0.5791, 0.6262], ["La", 0.2734, 0.6687, 0.7872], ["La", 0.1047, 0.3636, 0.8286], ["Ca", 0.1835, 0.2255, 0.7751], ["O", 0.3663, 0.7297, 0.9131], ["O", 0.561, 0.9188, 0.8534], ["La", 0.156, 0.8214, 0.6023], ["La", 0.8159, 0.0602, 0.9385], ["Ca", 0.2984, 0.5395, 0.8828], ["O", 0.6312, 0.1396, 0.8], ["Ca", 0.933, 0.7422, 0.6756], ["O", 0.0338, 0.1685, 0.9139], ["O", 0.2745, 0.33, 0.8628], ["O", 0.587, 0.2806, 0.7336]]}, "definitions": "The barrier for holes is the channel's valence edge less the insulator's, and that for electrons is the insulator's conduction edge less the channel's. By our own rule, the glass's valence edge passes over one filled level for every 20 anions, which in oxides usually puts it 0.2 to 0.7 eV under the highest, and with nitrogen can put it further. Its conduction edge passes over up to as many empty levels that are spread over fewer than ten atoms.", "run_times": ["r²SCAN and HSE06 on the channel's crystal (4 atoms): 11 s on 16 vCPUs (Intel Xeon).", "melt, quench and vibrations of the glass with PET-MAD, 6 runs (99 atoms): 1,906 to 2,664 s each on 4 vCPUs (AMD EPYC).", "r²SCAN relaxation of the glass in the DFT code, 6 runs (99 atoms): 201 to 595 s each on 16 vCPUs (AMD EPYC).", "levels of the glass in the DFT code, once with HSE06 and twice with dielectric-dependent PBE0, 6 runs (99 atoms): 333 to 953 s each on 16 vCPUs (AMD EPYC, Intel Xeon).", "melt and quench of the insulator on the channel with PET-MAD, 10 runs (285 atoms): 724 to 1,442 s each on 16 vCPUs (AMD EPYC, Intel Xeon).", "r²SCAN relaxation of the stack in the DFT code, 10 runs (375 atoms): 746 to 1,560 s each on 16 vCPUs (AMD EPYC, Intel Xeon)."]}